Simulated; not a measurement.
{"formula": "Tl2MgO4", "space_group": "Imma", "property": "electric field gradients and quadrupole couplings", "method": {"name": "r²SCAN", "program": "dft", "known_error": "In our tests on 74 crystals, 83 quadrupole couplings of various elements lay typically 10% from the measured ones, and within 25% four times in five, though small ones can be far off."}, "notes": ["The gradients are for atoms at rest. Vzz is the tensor's principal value of largest size. A coupling is the size of eQVzz/h, for the isotope's tabulated quadrupole moment Q (Stone, IAEA, INDC(NDS)-0833, 2021). A site's number counts its element's sites in the structure's order.", "Spin–orbit coupling is left out, which can move the gradients at and beside Tl. In our tests it moved some heavy elements' by next to nothing, and Bi's in Bi₂Se₃ by over half.", "We haven't compared a gradient at Tl1 and Tl2 with measurement, so the known error doesn't cover it."], "caution": "Some of these results are doubtful; see the notes after them.", "structure": {"cell": {"a": 6.416, "b": 6.56, "c": 9.126}, "sites": [["Tl", "4a", 0, 0, 0], ["Tl", "4e", 0, 0.25, 0.6328], ["Mg", "4c", 0.25, 0.25, 0.25], ["O", "8h", 0, 0.033, 0.2454], ["O", "8i", 0.2396, 0.25, 0.0199]], "relaxed_in": "r²SCAN", "starting_structure": "a calculated one from the Alexandria database"}, "values": {"sites": {"Tl1": {"Vzz_1e21_V_per_m2": -9.0, "asymmetry": 0.39}, "Tl2": {"Vzz_1e21_V_per_m2": 8.05, "asymmetry": 0.82}, "Mg": {"Vzz_1e21_V_per_m2": -0.37, "asymmetry": 0.92, "Vzz_axis": "at 24° to its shortest bond (to O)", "isotope": "25Mg", "quadrupole_coupling_size_MHz": 1.77, "highest_NQR_line_MHz": 0.475}, "O1": {"Vzz_1e21_V_per_m2": 9.16, "asymmetry": 0.67, "isotope": "17O", "quadrupole_coupling_size_MHz": 5.67, "highest_NQR_line_MHz": 1.58}, "O2": {"Vzz_1e21_V_per_m2": 6.32, "asymmetry": 0.63, "isotope": "17O", "quadrupole_coupling_size_MHz": 3.91, "highest_NQR_line_MHz": 1.1}}}, "ground_state": {"method": "r²SCAN", "program": "dft", "energy_above_hull_meV_per_atom": 33, "magnetic_order": "none"}, "notes_on_the_results": {"notes": ["Where the asymmetry is near 1, Vzz's sign and axis say little.", "The remaining notes are on the crystal's structure and ground state.", "Learned potentials relaxed some other structures of this formula and put them higher, and DFT didn't calculate them, so one may still be lower.", "In r²SCAN, a gap as narrow as this crystal's is often half the real one, or less."]}, "run_times": {"this_property": ["r²SCAN single point with electric field gradients (14 atoms, 192 k-points): 21 s on 4 vCPUs (Intel Xeon)."]}}